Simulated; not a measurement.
{"formula": "Y4CoPd3", "space_group": "P4/mmm", "property": "orbital make-up of the electronic states", "method": {"name": "r²SCAN, with Löwdin's projections of the states", "program": "our DFT code", "known_error": "In our tests on 61 crystals, our DFT code and VASP agreed within 0.05 eV on a centre and 1 point on a share nine times in ten, but another choice of orbitals often changes a share by 10 to 60% of itself, and typically moves a centre by 0.1 eV, or by 0.3 for an early metal's d and 0.7 for a metal's p."}, "notes": ["Our DFT code projects the states on free atoms' orbitals, made orthogonal by Löwdin's method, and our own script averages over energy, so counts and shares are approximate.", "A shell's centre is the mean energy of the middle 80% of its filled states, over all its element's atoms, and its marks are the means around their 10% and 90% points. Its count includes its share of the bonds, so a formally empty shell has one too.", "Energies are from the Fermi level, and states are counted down to −12 eV, or −17 for Y 4d. A shell may have gaps between its marks, so its centre is a mean and needn't be a level. Weight in a distant band can pull a mark far out, and the centre too.", "Densities of states are of both spins, and are converged to about 5%, except beside narrow peaks and in dips. Those at the Fermi level are averaged over about 0.1 eV, so beside a steep edge they take in its tail.", "The rest of the states lies in shells that aren't named, such as most elements' outer s, or in no orbital, as between the atoms. Most metals' empty p shells aren't projected on, so their neighbours' counts and shares take in part of that weight.", "The d shell of Y is wide enough to take in part of the neighbours' states, so its weight in the filled states and at the Fermi level can be too high.", "The remaining notes are on the crystal's structure and ground state.", "r²SCAN puts the magnetic metals Cr, Fe and Co too low in energy beside many of their compounds, so one that has been made can seem unstable, most of all where that element is among its competing phases.", "r²SCAN can give a metal moments that are too large, or that the real one lacks, and can choose the wrong order."], "values": {"filled_shells": {"Y 4d": {"electrons_per_atom": 2.1, "centre_eV": -2.26, "lower_mark_eV": -4.2, "upper_mark_eV": -0.4}, "Co 3d": {"electrons_per_atom": 7.8, "centre_eV": -1.94, "lower_mark_eV": -3.1, "upper_mark_eV": -1.0}, "Pd 4d": {"electrons_per_atom": 9.3, "centre_eV": -3.45, "lower_mark_eV": -4.2, "upper_mark_eV": -2.5}}, "states_at_the_fermi_level_per_eV_per_atom": 0.56, "mean_states_per_eV_per_atom_in_ranges_from_the_fermi_level": {"−1.5 to 0 eV": 0.7, "−0.3 to 0 eV": 0.49, "0 to 0.3 eV": 0.59, "0 to 1.5 eV": 0.86}, "shares_at_the_fermi_level_percent": {"Y 4d": 55, "Pd 4d": 12, "Co 3d": 6, "the rest": 26}, "states_at_the_fermi_level_per_eV_per_atom_of_its_element": {"Y 4d": 0.62, "Co 3d": 0.29, "Pd 4d": 0.18}}, "structure": {"cell": {"a": 3.477, "c": 13.883}, "sites": [["Y", "2g", 0, 0, 0.1193], ["Y", "2g", 0, 0, 0.3731], ["Co", "1c", 0.5, 0.5, 0], ["Pd", "1d", 0.5, 0.5, 0.5], ["Pd", "2h", 0.5, 0.5, 0.2488]], "relaxed_in": "r²SCAN", "starting_structure": "a calculated one from the Alexandria database"}, "ground_state": {"method": "r²SCAN", "program": "our DFT code", "energy_above_hull_meV_per_atom": 26, "magnetic_order": "antiferromagnetic"}, "notes_on_the_results": {"notes": ["Within 1.5 eV of the Fermi level the density of states, per eV and atom and averaged over about 0.1 eV, is highest (1.52) at +1.45 eV. Within 1.5 eV of the Fermi level it is lowest (0.44) at −0.25 eV."]}, "run_times": {"this_property": ["Our DFT code, r²SCAN single point with density of states (16 atoms, 300 k-points, 1,083-point k-mesh for the density of states, spin-polarised): 58 s on 16 vCPUs (AMD EPYC)."]}}